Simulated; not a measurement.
{"material": "amorphous SiO₂/largely crystalline HfO₂ with an oxide layer of 75% P and 25% Ta", "family": "dipole layers between amorphous silica and largely crystalline hafnia", "design": {"dopant": "Ta", "codopant": "P", "share": 75}, "added_cations_1e14_per_cm2": {"P": 5.44, "Ta": 1.81}, "method": "Learned potentials made this structure. NEP89 quenched the two films, and PET-MAD relaxed them, and then, with every mass set to 25 u, melted the middle of the stack at 5000 K, held it at 3200 K for 4.5 ps, cooled it to 1400 K in 9 ps and then to 100 K, and relaxed it. r²SCAN at 500 eV (PAW, Γ point, dipole correction) then relaxed it for up to 12 steps, towards 0.12 eV/Å. Atoms tagged 0 stayed where the potentials put them, and those tagged 2 moved as one body. The undoped stacks' and crystalline oxides' values were calculated beforehand in the DFT code, with the same PAW files. A threshold shift is the vacuum step of a blank, which is the same stack with a layer of HfO₂, less this stack's. In trials with P alone, no chain of bonds joined the silica to the hafnia in 3 of 16 cells. The shift of such a cell is that of two separate faces with the oxide between them, and not of a bonded gate stack.", "check_against_measurements": "This method missed its check: for six elements, differences between mean shifts were 0.32 V off, where 0.25 was allowed and predicting no change gives 0.44. That supports a large change's direction, and not its size. The other quantities are unchecked.", "limits": "There is no silicon channel, gate metal or fixed charge, and the layer was put at the interface by hand. The potentials have no explicit long-range electrostatics. PET-MAD's energies favour large dipoles more than r²SCAN's do, so it probably exaggerates differences between layers. The slab's free faces can set its gap. The melt's height is fixed by an assumed volume for each oxide, which the added thickness mostly repeats.", "note": "This is one small glass. Its step scatters from glass to glass by 0.6 to 1.2 V, depending on the layer, so only the mean of many is a prediction. A state's shares are as the DFT code divides it among the atoms, and another division would give other shares.", "zero_of_the_shifts": "The blank only adds HfO₂ to HfO₂, which should shift nothing, yet its vacuum step lies 0.26 ± 0.05 V from that of the stack with no layer, for an unknown cause. So the zero of these shifts is unsure by about that much, and those from the blank were mostly more negative than the measured ones.", "r2SCAN": {"vacuum_step_hafnia_less_silica_eV": 0.062, "slab_gap_eV": 3.672, "highest_filled_state_shares": {"O": 0.96, "Si": 0.0, "Hf": 0.04, "Ta": 0.0, "P": 0.0}, "lowest_empty_state_shares": {"O": 0.36, "Si": 0.03, "Hf": 0.04, "Ta": 0.56, "P": 0.01}, "threshold_shift_V": -1.358, "largest_force_left_eV_per_angstrom": 0.063, "dopants": {"P": {"effective_coordination_number": 3.92, "oxygen_bond_angstrom": 1.535, "share_of_its_oxygens_on_Si": 0.22, "share_of_its_oxygens_on_Hf": 0.61}, "Ta": {"effective_coordination_number": 4.44, "oxygen_bond_angstrom": 1.908, "share_of_its_oxygens_on_Si": 0.33, "share_of_its_oxygens_on_Hf": 0.44}}, "Si_O_Si_bridges": 44, "oxygens_on_one_Si": 8, "O_O_bonds": 0}, "structure_from_the_learned_potentials": {"cell_angstrom": [10.5, 10.5, 30.0], "elements": "O O Si O O O O Si O O O Si O O O Si O Si Si O O O O O O O Si O Si Si O O O Si O O Si O Si O Si O O O O Si O O Si O Si O O O O Si O O Si O O Si Si O O Si Si O Si Si O O O O Hf O O O O O O O O O Hf Hf O Hf Hf O O Hf O Hf O O O Hf O Hf Hf O O O O O O Hf Hf O O O Hf Hf O O Hf O Hf O O Hf O O O Hf O O O O Hf Hf O Hf O O O Hf O O O O Hf Hf O O Ta O P O O P O P O P O O O P O Ta O O O O O O O P O O", "tags": "1000100110000110010010110010011010101111100110011111001110000100111100112212111222122212111221121121212122212211121212112222122111122211211121211111111111111111111111111111", "positions_angstrom": [[6.501, 9.123, 9.849], [10.329, 9.98, 5.441], [3.38, 1.358, 6.144], [6.757, 5.049, 8.338], [0.773, 9.36, 9.961], [6.169, 8.656, 5.64], [4.841, 9.188, 7.823], [3.993, 1.538, 12.073], [5.46, 6.025, 13.059], [3.032, 5.545, 5.216], [8.821, 7.913, 5.517], [7.364, 7.682, 6.184], [7.902, 3.769, 6.369], [8.154, 7.143, 10.12], [3.462, 1.88, 10.56], [0.332, 0.782, 6.259], [10.494, 8.426, 7.549], [4.266, 2.046, 9.124], [10.331, 9.633, 8.638], [9.469, 2.91, 8.365], [9.495, 4.961, 10.562], [4.723, 3.605, 8.965], [4.88, 5.637, 10.522], [5.456, 0.927, 9.257], [10.488, 4.592, 6.661], [1.016, 7.548, 5.25], [10.128, 3.701, 9.69], [3.54, 8.05, 5.878], [9.413, 3.357, 6.804], [4.346, 8.993, 11.85], [8.019, 1.746, 11.701], [0.295, 0.471, 7.863], [10.363, 2.467, 10.728], [10.304, 8.426, 5.919], [3.59, 7.52, 11.993], [1.853, 0.997, 5.823], [0.348, 9.13, 11.533], [5.843, 8.654, 12.457], [6.875, 2.855, 11.943], [6.779, 3.814, 10.643], [9.606, 1.53, 11.825], [9.912, 2.078, 5.937], [6.963, 6.157, 5.88], [7.267, 3.734, 13.235], [0.954, 4.462, 9.128], [3.625, 4.202, 5.982], [1.872, 6.428, 7.381], [1.504, 9.186, 12.691], [7.769, 8.414, 9.227], [4.07, 9.34, 10.287], [5.806, 4.605, 9.618], [9.909, 10.461, 11.796], [3.558, 1.579, 7.751], [3.666, 2.724, 5.292], [4.987, 8.108, 14.973], [5.198, 9.815, 9.247], [5.488, 2.112, 12.23], [4.324, 0.111, 5.677], [2.386, 6.914, 5.897], [5.187, 4.408, 6.349], [7.48, 7.823, 7.784], [9.134, 6.445, 11.175], [4.714, 9.126, 6.222], [2.556, 3.998, 7.205], [10.217, 7.604, 11.569], [8.02, 5.066, 13.733], [4.269, 6.038, 12.002], [3.132, 4.901, 12.595], [6.7, 4.818, 6.726], [1.29, 4.928, 7.617], [8.292, 6.151, 12.536], [8.821, 9.638, 9.159], [6.404, 5.721, 24.72], [1.154, 8.475, 22.959], [9.144, 1.335, 17.257], [1.146, 5.747, 22.768], [7.674, 7.639, 19.679], [4.19, 8.073, 17.59], [4.995, 7.155, 19.777], [4.658, 8.477, 22.948], [4.657, 0.502, 22.763], [6.405, 0.471, 24.715], [6.576, 2.018, 20.417], [2.902, 5.722, 24.714], [9.907, 9.595, 23.257], [8.153, 1.758, 24.352], [2.806, 4.454, 21.221], [8.153, 7.007, 24.35], [8.228, 0.71, 20.711], [1.31, 0.625, 19.585], [3.962, 10.476, 12.493], [4.654, 1.76, 24.346], [4.653, 3.225, 22.957], [4.8, 0.719, 20.693], [5.203, 5.639, 17.025], [9.904, 8.16, 24.784], [10.11, 6.723, 19.789], [6.666, 3.433, 18.995], [6.402, 8.162, 24.772], [4.444, 5.451, 20.693], [4.654, 7.012, 24.341], [9.172, 8.501, 17.092], [6.402, 2.912, 24.781], [3.508, 2.426, 17.221], [1.15, 3.223, 22.957], [9.901, 5.718, 24.72], [8.16, 8.472, 22.959], [1.161, 5.353, 20.178], [9.899, 4.342, 23.25], [9.901, 2.91, 24.777], [2.215, 5.35, 18.313], [9.824, 4.66, 21.132], [9.391, 8.576, 19.282], [2.901, 4.343, 23.25], [6.451, 10.046, 21.148], [2.908, 8.161, 24.771], [3.657, 4.48, 17.353], [9.908, 0.469, 24.729], [6.107, 7.002, 18.117], [3.109, 1.789, 21.124], [2.902, 2.911, 24.777], [2.907, 9.594, 23.246], [8.16, 0.496, 22.772], [4.655, 5.747, 22.764], [9.536, 9.527, 21.046], [1.152, 1.758, 24.349], [2.909, 0.47, 24.714], [7.389, 5.325, 18.78], [7.286, 5.96, 14.816], [4.678, 4.143, 19.13], [3.636, 9.255, 15.988], [6.404, 4.343, 23.251], [8.151, 3.218, 22.957], [1.151, 7.009, 24.348], [8.732, 0.078, 18.822], [6.433, 4.755, 21.072], [8.152, 5.746, 22.768], [8.289, 5.862, 20.569], [5.985, 2.469, 17.269], [3.52, 9.608, 20.727], [1.15, 0.5, 22.768], [6.734, 8.607, 17.065], [6.411, 9.594, 23.246], [3.206, 8.27, 19.356], [9.847, 1.789, 21.161], [8.458, 2.739, 18.377], [6.344, 7.533, 13.966], [8.004, 0.101, 16.183], [1.344, 10.306, 18.308], [10.184, 2.623, 15.721], [3.109, 2.464, 13.147], [10.358, 3.217, 14.368], [1.08, 3.352, 19.694], [7.998, 9.055, 16.298], [1.268, 3.851, 14.004], [1.37, 9.408, 14.332], [10.082, 2.17, 13.281], [4.808, 0.819, 18.675], [4.781, 0.48, 16.197], [4.755, 1.524, 17.312], [10.447, 9.66, 14.606], [1.234, 2.022, 20.912], [9.497, 4.49, 14.209], [1.001, 8.856, 18.782], [2.739, 10.076, 17.764], [3.466, 4.217, 15.05], [7.796, 8.555, 14.833], [2.593, 6.815, 20.506], [0.463, 0.462, 17.279], [2.844, 3.872, 13.748], [2.083, 8.197, 15.047], [2.405, 10.492, 14.753]]}, "structure_after_r2SCAN": {"cell_angstrom": [10.5, 10.5, 30.0], "elements": "O O Si O O O O Si O O O Si O O O Si O Si Si O O O O O O O Si O Si Si O O O Si O O Si O Si O Si O O O O Si O O Si O Si O O O O Si O O Si O O Si Si O O Si Si O Si Si O O O O Hf O O O O O O O O O Hf Hf O Hf Hf O O Hf O Hf O O O Hf O Hf Hf O O O O O O Hf Hf O O O Hf Hf O O Hf O Hf O O Hf O O O Hf O O O O Hf Hf O Hf O O O Hf O O O O Hf Hf O O Ta O P O O P O P O P O O O P O Ta O O O O O O O P O O", "tags": "1000100110000110010010110010011010101111100110011111001110000100111100112212111222122212111221121121212122212211121212112222122111122211211121211111111111111111111111111111", "positions_angstrom": [[6.5, 9.155, 9.823], [10.329, 9.98, 5.441], [3.38, 1.358, 6.144], [6.757, 5.049, 8.338], [0.784, 9.33, 9.918], [6.169, 8.656, 5.64], [4.841, 9.188, 7.823], [4.003, 1.502, 12.044], [5.409, 5.965, 12.926], [3.032, 5.545, 5.216], [8.821, 7.913, 5.517], [7.364, 7.682, 6.184], [7.902, 3.769, 6.369], [8.126, 7.149, 10.102], [3.466, 1.834, 10.528], [0.332, 0.782, 6.259], [10.494, 8.426, 7.549], [4.278, 2.047, 9.115], [10.331, 9.633, 8.638], [9.469, 2.91, 8.365], [9.485, 4.966, 10.533], [4.723, 3.605, 8.965], [4.861, 5.732, 10.372], [5.494, 0.956, 9.206], [10.488, 4.592, 6.661], [1.016, 7.548, 5.25], [10.133, 3.705, 9.684], [3.54, 8.05, 5.878], [9.413, 3.357, 6.804], [4.312, 8.98, 11.78], [8.004, 1.776, 11.559], [0.295, 0.471, 7.863], [10.399, 2.48, 10.714], [10.304, 8.426, 5.919], [3.537, 7.518, 11.883], [1.853, 0.997, 5.823], [0.321, 9.128, 11.477], [5.828, 8.582, 12.262], [6.861, 2.857, 11.911], [6.729, 3.877, 10.665], [9.577, 1.532, 11.758], [9.912, 2.078, 5.937], [6.963, 6.157, 5.88], [7.264, 3.698, 13.221], [0.959, 4.467, 9.123], [3.625, 4.202, 5.982], [1.872, 6.428, 7.381], [1.552, 9.212, 12.528], [7.76, 8.427, 9.222], [4.046, 9.41, 10.238], [5.791, 4.632, 9.596], [9.884, 10.468, 11.698], [3.558, 1.579, 7.751], [3.666, 2.724, 5.292], [4.907, 8.16, 14.709], [5.205, 9.85, 9.226], [5.496, 2.074, 12.178], [4.324, 0.111, 5.677], [2.386, 6.914, 5.897], [5.187, 4.408, 6.349], [7.48, 7.823, 7.784], [9.106, 6.443, 11.15], [4.714, 9.126, 6.222], [2.556, 3.998, 7.205], [10.191, 7.602, 11.53], [7.978, 5.063, 13.695], [4.232, 6.049, 11.859], [3.097, 4.863, 12.311], [6.7, 4.818, 6.726], [1.29, 4.928, 7.617], [8.232, 6.13, 12.478], [8.819, 9.643, 9.142], [6.283, 5.765, 24.33], [1.033, 8.519, 22.57], [9.098, 1.356, 16.946], [1.025, 5.792, 22.378], [7.584, 7.696, 19.291], [4.2, 8.208, 17.297], [4.898, 7.174, 19.431], [4.537, 8.521, 22.558], [4.535, 0.546, 22.373], [6.283, 0.515, 24.326], [6.485, 2.096, 20.054], [2.78, 5.767, 24.324], [9.786, 9.639, 22.867], [8.031, 1.802, 23.963], [2.677, 4.466, 20.833], [8.032, 7.051, 23.96], [8.102, 0.777, 20.34], [1.17, 0.69, 19.237], [3.988, 10.446, 12.492], [4.533, 1.804, 23.956], [4.532, 3.27, 22.567], [4.7, 0.795, 20.308], [5.084, 5.743, 16.734], [9.783, 8.204, 24.395], [10.01, 6.774, 19.434], [6.54, 3.506, 18.615], [6.281, 8.206, 24.382], [4.319, 5.482, 20.326], [4.533, 7.056, 23.951], [9.126, 8.536, 16.744], [6.281, 2.956, 24.391], [3.322, 2.5, 16.844], [1.029, 3.267, 22.567], [9.78, 5.762, 24.33], [8.039, 8.516, 22.57], [1.056, 5.424, 19.834], [9.778, 4.386, 22.86], [9.779, 2.954, 24.388], [2.166, 5.524, 17.997], [9.704, 4.703, 20.743], [9.322, 8.617, 18.936], [2.779, 4.387, 22.86], [6.335, 10.11, 20.748], [2.786, 8.206, 24.381], [3.554, 4.571, 17.04], [9.786, 0.514, 24.339], [6.05, 7.096, 17.793], [2.988, 1.82, 20.734], [2.78, 2.955, 24.387], [2.786, 9.639, 22.856], [8.038, 0.54, 22.382], [4.534, 5.791, 22.374], [9.42, 9.574, 20.671], [1.031, 1.803, 23.959], [2.787, 0.515, 24.324], [7.288, 5.377, 18.409], [7.225, 5.97, 14.754], [4.543, 4.15, 18.79], [3.617, 9.367, 15.747], [6.283, 4.388, 22.861], [8.029, 3.263, 22.567], [1.03, 7.053, 23.959], [8.644, 0.12, 18.459], [6.324, 4.799, 20.68], [8.03, 5.79, 22.378], [8.18, 5.912, 20.21], [5.789, 2.686, 16.824], [3.438, 9.667, 20.328], [1.028, 0.544, 22.378], [6.692, 8.689, 16.678], [6.289, 9.639, 22.856], [3.123, 8.284, 19.031], [9.743, 1.841, 20.768], [8.295, 2.771, 17.951], [6.293, 7.504, 13.808], [8.004, 0.156, 15.784], [1.272, 10.34, 17.996], [10.344, 2.721, 15.604], [3.112, 2.464, 13.063], [10.359, 3.265, 14.228], [0.962, 3.432, 19.275], [7.976, 9.112, 15.938], [1.201, 3.877, 13.637], [1.318, 9.398, 14.159], [9.958, 2.161, 13.236], [4.748, 0.978, 18.28], [4.691, 0.621, 15.809], [4.616, 1.676, 16.92], [10.36, 9.494, 14.315], [1.123, 2.13, 20.536], [9.477, 4.526, 14.126], [0.939, 8.886, 18.462], [2.686, 10.134, 17.49], [3.347, 4.365, 14.799], [7.789, 8.573, 14.483], [2.505, 6.864, 20.224], [0.396, 0.425, 16.925], [2.786, 3.907, 13.514], [2.089, 8.228, 14.856], [2.22, 10.569, 14.594]]}, "run_times": ["melt and quench of 2 cells with the learned potential PET-MAD, 64 runs (172 atoms): 2,113 to 5,304 s each on 4 vCPUs (AMD EPYC, Intel Xeon).", "r²SCAN relaxation, 128 runs (172 atoms): 117 to 1,075 s each on 16 vCPUs (AMD EPYC, Intel Xeon).", "HSE06 single point, 4 runs (172 atoms): 440 to 732 s each on 16 vCPUs (AMD EPYC, Intel Xeon)."]}